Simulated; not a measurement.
{"formula": "Ti6GaC", "space_group": "R-3", "property": "magnetic ground state among collinear orders", "method": {"name": "r²SCAN", "program": "dft", "known_error": "On metals with no moment on V to Ni or in an f shell in our tests, it told rightly whether a magnet has a net moment or is an antiferromagnet in 4 of 7, gave moments to 7 of 18 that have no magnetic order, and made weak magnets' moments several times too large. Its competing phases and elements may have used one too. Put on one zero, their energies agreed within 0.13 meV per atom in nine of ten, but about one magnetic run in fifty ended in another state."}, "notes": ["The moments are spins alone, and a site's is that within a sphere whose radius is about 0.4 of its atom's shortest bond.", "The polarisation is averaged over about 0.1 eV."], "caution": "Some of these results are doubtful; see the notes after them.", "values": {"magnetic_order": "ferromagnetic", "kind_of_order_is_decided_in_this_method": false, "net_moment_μB_per_formula_unit": 1.06, "magnetisation_T": 0.099, "site_moments_μB": {"Ti": 0.09}, "spin_polarisation_at_fermi_level_percent": 8, "list_of_orders": [{"order": "parallel spins", "energy_meV_per_magnetic_atom": 0}, {"order": "no moments", "energy_meV_per_magnetic_atom": 2.8}]}, "structure": {"cell": {"a": 7.806, "c": 7.064}, "sites": [["Ti", "18f", 0.0755, 0.2484, 0.6644], ["Ga", "3a", 0, 0, 0], ["C", "3b", 0, 0, 0.5]], "relaxed_in": "r²SCAN", "starting_structure": "a calculated one from the Alexandria database"}, "ground_state": {"method": "r²SCAN", "program": "dft", "energy_above_hull_meV_per_atom": 94}, "notes_on_the_results": {"notes": ["By their coarse meshes of k-points, the list's energies can be several meV off.", "The magnetic order is undecided, since the lowest states are too close to rank with confidence. One of them has no moments, and the values are for another. DFT often gives a metal weak moments that the real one lacks, so this one's may not be real.", "No state is clearly lower than this one, of those found from seven collinear starts. The list's distances and energies, per Ti, are from rougher runs with fewer k-points, on the structure relaxed from parallel spins. With the two compared states relaxed and with the full k-points, the best other state lies 2.6 meV per Ti higher. One rougher run, whose opposed spins are slight within the atomic spheres, ended 0.3 meV per Ti above parallel spins, and isn't counted among the other states."]}}